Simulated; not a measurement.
{"formula": "Sr2Ag4In3Al", "space_group": "P-4m2", "property": "plasma frequency and Fermi velocity", "method": {"name": "r²SCAN", "program": "The DFT code and BoltzTraP2 26.3.1", "known_error": "In our tests on 28 metals, its plasma frequencies missed the measured ones by 13% in the median and were mostly too high, most of all in the magnets Fe and FeSn, at 1.7 and 2.6 times the measured."}, "notes": ["BoltzTraP2 interpolated the bands from 1350 irreducible k-points. The sums over the Fermi surface are at 300 K, without spin–orbit coupling. The plasma frequency is Drude's, unscreened. All electrons are taken to have one mean free path λ, which isn't calculated. Correlations that make electrons heavier are left out."], "structure": {"cell": {"a": 4.566, "c": 11.76}, "sites": [["Sr", "2g", 0, 0.5, 0.2544], ["Ag", "1a", 0, 0, 0], ["Ag", "1b", 0.5, 0.5, 0], ["Ag", "2g", 0, 0.5, 0.6299], ["In", "1c", 0.5, 0.5, 0.5], ["In", "2g", 0, 0.5, 0.8643], ["Al", "1d", 0, 0, 0.5]], "relaxed_in": "r²SCAN", "starting_structure": "a calculated one from the Alexandria database"}, "values": {"plasma_frequency_eV": 5.55, "rms_fermi_velocity_1e5_m_per_s": 7.6, "resistivity_times_mean_free_path_1e-16_ohm_m2": 12.6, "lowest_plasma_frequency_eV": 4.53, "highest_plasma_frequency_eV": 6.0, "resistivity_times_mean_free_path_along_best_axis_1e-16_ohm_m2": 10.6, "resistivity_times_mean_free_path_along_worst_axis_1e-16_ohm_m2": 20.0}, "ground_state": {"method": "r²SCAN", "program": "dft", "energy_above_hull_meV_per_atom": 68, "magnetic_order": "none"}, "notes_on_the_results": {"notes": ["The plasma frequency is 6.00 eV in the ab plane and 4.53 along c, with a root mean square of 5.55. On their own k-mesh, these sums have 0.50 states per eV and atom at the Fermi level.", "The resistivity times λ is 10.6 × 10⁻¹⁶ Ω m² in the ab plane and 20.0 along c, with a harmonic mean of 12.6."]}, "run_times": {"this_property": ["r²SCAN single point with band energies (10 atoms, 196 k-points, bands at 40 k-points): 33 s on 4 vCPUs (AMD EPYC).", "r²SCAN single point with band energies, 9 runs (10 atoms, 196 k-points): from 19 s (bands at 93 k-points) to 46 s (bands at 320 k-points) on 16 vCPUs (AMD EPYC), summing to 5.1 min.", "BoltzTraP2, band interpolation and Boltzmann transport, 5 runs (10 atoms, 8 bands): from 12 s (40 irreducible k-points) to 31 s (1,350 irreducible k-points) on 4 vCPUs (AMD EPYC), summing to 91 s.", "Together these used 90 vCPU-minutes."]}}